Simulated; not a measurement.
{"formula": "RbAuO2", "space_group": "Cmcm", "property": "phonon spectrum", "method": {"name": "harmonic phonons by finite displacements in r²SCAN", "program": "The DFT code for the forces and phonopy 4.13 for the interpolation, with our own scripts for the force constants and sums", "known_error": "In our tests of r²SCAN on insulators without moments, the highest optical frequency at Γ, without any longitudinal shift, was typically 1.3% from the measured one (91 crystals) and the entropy at 298 K 1.2% (62), with nine in ten within about 6 and 4%, but one soft polar mode was 30% too low."}, "notes": ["The force constants are from frozen waves at 6 distinct wavevectors, on a superlattice that is at least 9 Å across.", "The LO–TO splitting is from Born charges and ε∞ found by perturbation theory with r²SCAN.", "The optical frequencies at Γ are without the shift of the longitudinal modes.", "The sums over the modes are given whether or not the crystal survives to each temperature, and leave out anharmonicity and thermal expansion.", "An instability between the calculated wavevectors could be missed, as could a weak one to a uniform strain.", "The Debye temperature is that of a Debye spectrum with the same mean frequency, and can lie far from the usual one, which rests on the sound waves.", "The dispersion's lines are in the reciprocal axes of the conventional cell, and run from Γ up to the wave that doubles the primitive cell. A point with * is interpolated, which is least sure for the lowest branches, and can make a real mode imaginary. At ζ = 0 the longitudinal modes have their shift for that direction. On a superlattice under 10 Å across, a low mode with * can be off by half or more, as one was in our test of HfVGe. Here the interpolation may well make the lowest modes too soft.", "Wavevectors q are in the reciprocal axes of the conventional cell. After ≡ comes the shortest equivalent one.", "The values leave out spin–orbit coupling.", "The remaining notes are on the crystal's structure and ground state.", "In our tests on compounds of Rh, Ir, Pd, Pt or Au with oxygen or a halogen, the gap in r²SCAN was typically 30 to 50% narrower than HSE06's, which may itself be too wide."], "caution": "Some of these results are doubtful; see the notes after them.", "structure": {"cell": {"a": 4.674, "b": 12.279, "c": 6.034}, "sites": [["Rb", "4c", 0, 0.2, 0.25], ["Au", "4c", 0, 0.4975, 0.25], ["O", "8f", 0, 0.3921, -0.0048]], "relaxed_in": "r²SCAN", "starting_structure": "a measured one from the Crystallography Open Database"}, "values": {"has_imaginary_modes": false, "highest_frequency_cm-1": 673, "optical_frequencies_at_gamma_cm-1": [65, 67, 86, 86, 95, 103, 108, 115, 119, 154, 256, 280, 286, 493, 532, 548, 550, 574, 583, 596, 605], "highest_longitudinal_frequency_at_gamma_cm-1": 673, "frequencies_at_zone_boundary_cm-1": {"q = (1/2, 1/2, 0)": [24, 30, 60, 71, 72, 86, 89, 96, 110, 112, 118, 146, 155, 255, 282, 297, 494, 532, 548, 550, 571, 582, 595, 606], "q = (1, 0, 0) ≡ (0, 1, 0)": [24, 34, 48, 56, 69, 87, 94, 96, 108, 108, 117, 120, 159, 255, 279, 286, 494, 538, 548, 551, 577, 580, 600, 632], "q = (0, 0, 1/2)": [31, 31, 66, 66, 83, 83, 89, 89, 108, 108, 166, 166, 214, 214, 227, 227, 529, 529, 564, 564, 579, 579, 643, 643], "q = (1, 0, 1/2) ≡ (0, 1, 1/2)": [35, 35, 65, 65, 88, 88, 96, 96, 101, 101, 167, 167, 213, 213, 227, 227, 537, 537, 559, 559, 570, 570, 627, 627], "q = (1/2, 1/2, 1/2)": [48, 48, 64, 64, 79, 79, 99, 99, 107, 107, 166, 166, 222, 222, 237, 237, 531, 531, 559, 559, 569, 569, 625, 625]}, "dispersion_cm-1": {"(ζ, 0, 0)": {"ζ = 0": [0, 0, 0, 65, 67, 86, 95, 103, 108, 108, 115, 119, 154, 256, 280, 302, 493, 532, 548, 550, 574, 583, 596, 605], "ζ = 1/4*": [18, 23, 30, 67, 80, 82, 91, 106, 110, 111, 115, 127, 154, 255, 281, 301, 493, 532, 548, 550, 573, 583, 594, 604], "ζ = 1/2*": [30, 42, 43, 70, 73, 84, 93, 99, 107, 114, 118, 145, 154, 255, 282, 297, 494, 532, 548, 550, 571, 582, 595, 606], "ζ = 3/4*": [34, 38, 52, 60, 76, 82, 92, 95, 109, 110, 113, 137, 157, 255, 280, 291, 494, 536, 548, 551, 573, 581, 599, 619], "ζ = 1": [24, 34, 48, 56, 69, 87, 94, 96, 108, 108, 117, 120, 159, 255, 279, 286, 494, 538, 548, 551, 577, 580, 600, 632]}, "(0, ζ, 0)": {"ζ = 0": [0, 0, 0, 65, 67, 86, 87, 95, 103, 108, 119, 139, 154, 256, 280, 286, 493, 532, 548, 550, 574, 583, 603, 635], "ζ = 1/4*": [7, 12, 23, 64, 64, 86, 88, 95, 104, 108, 119, 136, 155, 256, 280, 286, 493, 533, 548, 550, 575, 583, 603, 634], "ζ = 1/2*": [14, 22, 44, 57, 62, 86, 91, 96, 106, 108, 119, 129, 156, 255, 279, 286, 494, 535, 548, 550, 576, 582, 602, 633], "ζ = 3/4*": [21, 31, 51, 58, 62, 87, 93, 96, 107, 108, 120, 121, 158, 255, 279, 286, 494, 537, 548, 551, 577, 581, 600, 632], "ζ = 1": [24, 34, 48, 56, 69, 87, 94, 96, 108, 108, 117, 120, 159, 255, 279, 286, 494, 538, 548, 551, 577, 580, 600, 632]}, "(0, 0, ζ)": {"ζ = 0": [0, 0, 0, 67, 71, 86, 87, 95, 103, 108, 115, 119, 154, 256, 280, 286, 494, 532, 548, 574, 583, 596, 605, 673], "ζ = 1/8": [7, 12, 36, 65, 75, 86, 87, 89, 95, 114, 126, 133, 148, 249, 275, 282, 494, 538, 549, 575, 583, 592, 608, 671], "ζ = 1/4*": [15, 18, 54, 59, 84, 87, 88, 95, 95, 111, 135, 150, 165, 230, 262, 270, 501, 545, 551, 576, 579, 585, 617, 665], "ζ = 3/8*": [23, 41, 43, 68, 82, 88, 89, 93, 109, 117, 130, 182, 197, 201, 242, 252, 513, 544, 555, 572, 577, 581, 629, 656], "ζ = 1/2": [31, 31, 66, 66, 83, 83, 89, 89, 108, 108, 166, 166, 214, 214, 227, 227, 529, 529, 564, 564, 579, 579, 643, 643]}}, "density_of_states": {"bin_width_cm-1": 40, "percent_of_modes": [5, 15, 21, 8, 4, 4, 7, 2, 0, 0, 0, 0, 3, 11, 12, 7, 0]}, "mean_frequency_cm-1": 272, "mean_frequency_by_element_cm-1": {"Rb": 85, "Au": 147, "O": 429}, "debye_temperature_of_the_mean_frequency_K": 522, "widest_gap_cm-1": 191, "branch_groups": [{"branches": 16, "range_cm-1": [0, 302], "kinetic_energy_percent": {"Rb": 37, "Au": 35, "O": 28}}, {"branches": 8, "range_cm-1": [493, 673], "kinetic_energy_percent": {"O": 94}}], "zero_point_energy_meV_per_atom": 50.7, "vibrational_free_energy_meV_per_atom": {"50 K": 50, "100 K": 45, "200 K": 26, "298 K": -2, "600 K": -124, "1000 K": -344}, "vibrational_entropy_J_per_K_mol_atoms": {"50 K": 5.4, "100 K": 12.6, "200 K": 23.1, "298 K": 30.8, "600 K": 46.4, "1000 K": 58.7}, "isochoric_heat_capacity_J_per_K_mol_atoms": {"50 K": 7.9, "100 K": 12.7, "200 K": 17.7, "298 K": 20.6, "600 K": 23.6, "1000 K": 24.4}, "isochoric_specific_heat_at_298_K_J_per_g_K": 0.262, "mean_on_site_force_constant_N_per_m": {"Rb": 39, "Au": 478, "O": 207}, "rms_displacement_along_one_axis_at_298_K_Å": null, "rms_displacement_along_one_axis_at_0_K_Å": null, "rms_displacement_by_axis_at_298_K_Å": null}, "ground_state": {"method": "r²SCAN", "program": "dft", "energy_above_hull_meV_per_atom": 0, "magnetic_order": "none"}, "notes_on_the_results": {"notes": ["No mode is imaginary at the wavevectors that were calculated. Between them the interpolation dips to 5i cm⁻¹ in a few modes, which is probably its own error. Calculated directly at q = (0, 0, 1/8), where it gave 5i, the lowest mode is 7 cm⁻¹.", "The zone's boundary is listed only where a wave doubles the cell. The softest mode there has 71% of its kinetic energy on Au, 19% on Rb and 10% on O.", "The displacements are unsettled and may be far off, and the sums at 50 to 200 K are less sure than the rest, since they rest on the longest waves, which the interpolation makes too soft."]}, "run_times": {"this_property": ["r²SCAN single point, 10 runs (8 atoms): from 18 s to 26 s (both of those: 128 k-points) on 4 vCPUs (AMD EPYC), summing to 3.4 min.", "r²SCAN single point, 29 runs: from 9 s (16 atoms, 64 k-points) to 1.8 min (64 atoms, 40 k-points) on 16 vCPUs (AMD EPYC), summing to 12 min.", "r²SCAN DFPT permittivity and Born charges with their ground state (8 atoms, 96 k-points, further k-points of its own for the field's response): 11 s on 16 vCPUs (AMD EPYC).", "phonopy, phonon spectrum and thermal properties from given force constants (8 atoms): 2 s on 4 vCPUs (AMD EPYC).", "phonopy, phonon density of states from given force constants (8 atoms): 2 s on 4 vCPUs (AMD EPYC).", "phonopy, phonon dispersion from given force constants (8 atoms): 2 s on 4 vCPUs (AMD EPYC).", "Together these used 3.4 vCPU-hours."]}}